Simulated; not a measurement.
{"step": "Al(CH3CH(CH2)CH3)I* → Al(CH3CH(CH2)CH3)* + I*", "abbreviations": {"CH3CH(CH2)CH3": "isobutyl, C4H9"}, "face": "Al₃Ti(110)", "about": "Part of a network of reactions for the thermal atomic layer deposition of Al3Ti on itself. The slab was cut from the crystal at rev-vdW-DF2's lattice (a = 3.833, c = 8.610 Å), and is 8.1 Å thick, with its lowest 57% of atoms held and Al outermost. In rev-vdW-DF2 it had the lowest surface energy of 23 endings of 9 low-index faces that aren't polar, each in its smallest cell, at chemical potentials midway between those of the film's equilibria with its two neighbouring solids. In rev-vdW-DF2's tests of this slab with Cl, CO and an adatom, a finer k-mesh than the energies' moved an energy of adsorption by up to 0.03 eV (1.9%), a wider cell (where the site was the same) by 0.007 eV (0.5%), and more held layers by 0.07 eV (4.5%), where the percentages are of those energies' mean size.", "method": "Plane-wave PAW DFT in our DFT code. rev-vdW-DF2 made the structures and vibrations, from starts that learned potentials proposed, and r²SCAN+rVV10, optB88-vdW and RPBE are single points on those structures. optB88-vdW is close kin to rev-vdW-DF2, so their agreement shows little, and RPBE has no dispersion, so it binds large fragments too weakly. A star marks what is adsorbed. Each fragment is alone in its cell on a clean face, where a film that grows is crowded and rough. Energies are electronic, with no zero-point energy unless they say so. The slab is Al66Ti18, with its lowest 48 atoms held, in a cell of 1.40 nm² by 27.5 Å, with a dipole correction. Its k-mesh is 2×2 shifted for structures and 3×3 shifted for energies, which are extrapolated from a Gaussian smearing of 0.2 eV. Each energy had a search for lower electronic states. rev-vdW-DF2's also tested for a magnet, and the other methods have spin only where it found one. Wavenumbers are with the slab held still, so by the reduced mass the stretch of a bond to one of its atoms is too low, by up to about half where that atom is much the lighter. Reactants and products are each at their lowest found, and apart, from runs that aren't among those timed here. Atoms count as bonded within 1.22 times the sum of their covalent radii plus 0.1 Å, and hollows of different stacking aren't told apart.", "search": "The learned potential PET-MAD began 18 scans and 40 guesses with the bonds half made, and refined the lowest, which it also tried at 24 other places. Another learned potential climbed from 32 copies of the lowest tops. DFT tried 4 of the lowest paths, and a lower one may exist. Moves between sites and conformers are taken to be faster than the step. One calculator jumped between all these structures, which is the likely cause of any warning on its trajectory's energy.", "known_errors": ["Against 15 barriers of small molecules on Ru, Rh, Ir and NiAl, derived from measurements (three are those of functionals that match molecular beams, one of them RPBE), the mean absolute error was 0.41 eV (46% of the mean size) in rev-vdW-DF2, 0.50 (55%) in r²SCAN+rVV10, 0.35 (39%) in optB88-vdW and 0.16 (18%) in RPBE. On average rev-vdW-DF2 put the 7 from the gas 0.56 eV (77%) too low, the 5 splittings on the surface 0.29 eV (31%) too low and the 3 recombinations 0.28 eV (22%) too high. In rev-vdW-DF2, 29 differences between them of over 0.2 eV (0.87 on average) were 58% off, and 86% had the right sign. So rev-vdW-DF2 missed our pass mark (0.2 eV and 25%, with differences under 50% off and 85% right in sign). RPBE met it. Trends between faces are barely tested. No measured case had a halogen, a precursor or a large ligand, or was on Mo or a silicide.", "In all 26 whole reactions that were checked against tabulated enthalpies (of metal halides, carbonyls and RuO₄), all four methods put the way from the gaseous precursor to the film too far uphill, by a mean 1.6 to 1.9 eV a molecule (47% to 57% of the mean size). Their spread doesn't show this error, and how it's shared among the steps is unknown.", "A random 162 steps were searched again on PET-MAD alone, about three times as hard and from another seed. In rev-vdW-DF2 its top was over 0.1 eV lower (about 14% of a typical barrier) in 24, and that much higher in 11. Only 10 of the lower ones were converged saddles that lead to the products, and those were at most 0.5 eV lower.", "As a test of the program alone, VASP made r²SCAN+rVV10 single points on the same structures for 1099 steps of smaller fragments without spin. Its barriers differed from our DFT code's by a mean 0.004 eV (0.6% of their mean size), and by at most 0.03."], "outcome": "The top is a saddle that was converged on DFT's forces, with a negative curvature along its mode. DFT relaxations from its two sides gave the structures before and after it. Those could stop at 0.05 eV/Å, so either may be a shelf and no true minimum.", "top_above_the_reactants_eV": {"rev-vdW-DF2": 0.1, "r²SCAN+rVV10": 0.1, "optB88-vdW": 0.09, "RPBE": 0.1, "range": "0.01 eV, of values near zero (0.01 eV without RPBE)"}, "reaction_energy_eV": {"rev-vdW-DF2": 0.13, "r²SCAN+rVV10": 0.11, "optB88-vdW": 0.14, "RPBE": 0.04, "range": "0.10 eV, 95% of their mean size (0.03 eV without RPBE)", "signs": "agree"}, "rates": {"about": "By transition-state theory, at kT/h over the highest in free energy of the top and the two sides, with no tunnelling, diffusion or count of equivalent paths. Where two fragments meet, a constant is per site, and is to be multiplied by both coverages. The adsorbate's atoms vibrate harmonically on a rigid slab, with imaginary modes and those under 50 cm⁻¹ raised to that, which understates the entropy of what is loosely bound.", "°C": [200, 300, 400], "forward": {"rev-vdW-DF2_zero_point_change_to_the_top_eV": 0.01, "rev-vdW-DF2_prefactor_over_the_top_at_300_°C_per_s": "1.4e+12", "log10_rate_constant_per_s": {"rev-vdW-DF2": [11.0, 11.2, 11.4], "r²SCAN+rVV10": [11.1, 11.3, 11.4], "optB88-vdW": [11.1, 11.3, 11.4], "RPBE": [11.0, 11.2, 11.4], "range": [0.1, 0.1, 0.0], "range_without_RPBE": [0.1, 0.1, 0.0]}}, "backward": {"rev-vdW-DF2_zero_point_change_to_the_top_eV": 0.0, "rev-vdW-DF2_prefactor_over_the_top_at_300_°C_per_s": "9.8e+11", "log10_rate_constant_per_s": {"rev-vdW-DF2": [12.3, 12.3, 12.2], "r²SCAN+rVV10": [12.1, 12.1, 12.1], "optB88-vdW": [12.4, 12.4, 12.3], "RPBE": [11.3, 11.4, 11.5], "range": [1.1, 1.0, 0.8], "range_without_RPBE": [0.3, 0.3, 0.2]}}}, "in_rev-vdW-DF2": {"apart": {"Al(CH3CH(CH2)CH3)I*": "Al to 4 Al and 1 Ti; I to 1 Al", "Al(CH3CH(CH2)CH3)*": "Al to 4 Al and 1 Ti", "I*": "I to 2 Al"}, "along_the_path": {"before": {"eV_against_the_top_on_the_structures_mesh": -0.01, "parting_Al1–I15_Å": 2.94, "bonded": "Al to 4 Al and 1 Ti; I to 1 Al"}, "top": {"eV_against_the_top_on_the_structures_mesh": 0.0, "parting_Al1–I15_Å": 3.21, "bonded": "Al to 4 Al and 1 Ti; I to 1 Al"}, "after": {"eV_against_the_top_on_the_structures_mesh": -0.04, "parting_Al1–I15_Å": 3.83, "bonded": "Al to 4 Al and 1 Ti; I to 2 Al"}}, "at_the_top": {"bonds_to_the_slab_Å": {"Al1–Ti(s)": [2.63], "Al1–Al(s)": [2.89, 2.93, 2.95, 2.96], "I15–Al(s)": [2.74]}, "own_bonds_Å": {"Al1–C2": 2.0, "C2–C5": 1.54, "C5–C7": 1.53, "C5–C11": 1.53, "Al1–I15": 3.21}, "bader_charge_e": -0.62, "bader_charges_e": {"Al1": 0.76, "C2": -0.68, "C5": 0.09, "C7": 0.01, "C11": 0.02, "I15": -0.68}, "work_function_eV": {"clean": 4.3, "with_it": 4.28}, "d_band_centre_of_the_bonded_atoms_when_clean_eV": 1.23, "largest_move_of_a_slab_atom_Å": 0.1, "wavenumbers_cm-1": "21i 22 34 54 71 83 99 106 133 179 224 254 283 345 369 477 563 644 787 894 937 944 998 1006 1146 1160 1180 1286 1312 1343 1363 1384 1420 1433 1438 1449 2869 2885 2893 2901 2948 2963 2977 2997 3009", "structure_Å": "Al1 0.00 0.00 1.36; C2 -0.85 0.21 3.16; H3 -0.62 -0.72 3.70; H4 -1.94 0.20 2.96; C5 -0.49 1.43 4.04; H6 -1.00 1.28 5.01; C7 -1.02 2.74 3.45; H8 -2.10 2.69 3.23; H9 -0.85 3.58 4.14; H10 -0.50 2.99 2.51; C11 1.01 1.53 4.31; H12 1.23 2.37 4.98; H13 1.57 1.69 3.37; H14 1.40 0.61 4.77; I15 2.29 -1.85 2.64; Ti(s) 0.11 0.00 -1.27; Al(s) -1.29 -2.19 -0.02; Al(s) 1.49 2.16 0.00; Al(s) 1.49 -2.19 0.05; Al(s) -1.29 2.20 -0.07"}}, "notes": ["In rev-vdW-DF2, optB88-vdW the top lies below the reactants or the products, so the barrier is only the rise to the higher of those."], "run_times": ["a search for a fragment's poses with the learned potential PET-MAD (99 atoms): 783 s on 16 vCPUs (AMD EPYC).", "a search for a step's saddles with the learned potential PET-MAD (99 atoms): 860 s on 16 vCPUs (AMD EPYC).", "rev-vdW-DF2 search for a saddle and its ends in our DFT code, with the learned potential PET-MAD choosing the steps, 2 runs (99 atoms): 293 to 735 s each on 16 vCPUs (AMD EPYC, Intel Xeon).", "rev-vdW-DF2 relaxation of a slab in our DFT code (84 atoms): 22 s on 16 vCPUs (AMD EPYC).", "rev-vdW-DF2 single point on a slab in our DFT code, with a search for lower electronic states, 3 runs (84 to 99 atoms): 15 to 593 s each on 16 vCPUs (AMD EPYC, Intel Xeon).", "r²SCAN+rVV10 single point on a slab in our DFT code, with a search for lower electronic states, 2 runs (84 to 99 atoms): 85 to 725 s each on 16 vCPUs (AMD EPYC, Intel Xeon).", "optB88-vdW single point on a slab in our DFT code, with a search for lower electronic states, 2 runs (84 to 99 atoms): 29 to 103 s each on 16 vCPUs (AMD EPYC, Intel Xeon).", "RPBE single point on a slab in our DFT code, with a search for lower electronic states, 2 runs (84 to 99 atoms): 21 to 98 s each on 16 vCPUs (AMD EPYC, Intel Xeon).", "searches for saddles and their ends with a learned potential, and not DFT (99 atoms): 18 s on one shared H100.", "rev-vdW-DF2 force constants of an adsorbate by finite differences in our DFT code, 3 runs (99 atoms): 449 to 495 s each on 16 vCPUs (AMD EPYC)."]}